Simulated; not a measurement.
{"step": "SiHCl3* → SiHCl2* + Cl*", "covered_by": "N(CH3)2*, 5 in the cell, or 3.7 a nm²", "face": "Mo₃Si(110)", "about": "Part of a network of reactions for the thermal atomic layer deposition of Mo3Si on itself. The slab was cut from the crystal at rev-vdW-DF2's lattice (a = 4.891 Å), and is 6.7 Å thick, with its lowest 44% of atoms held and Si outermost. In rev-vdW-DF2 it had the lowest surface energy of 15 endings of 5 low-index faces that aren't polar, each in its smallest cell, at chemical potentials midway between those of the film's equilibria with its two neighbouring solids. In rev-vdW-DF2's tests of this slab with Cl, CO and an adatom, a finer k-mesh than the energies' moved an energy of adsorption by up to 0.008 eV (0.5%), a wider cell (where the site was the same) by 0.005 eV (0.3%), and more held layers by 0.05 eV (3.1%), where the percentages are of those energies' mean size.", "method": "Plane-wave PAW DFT in our DFT code. rev-vdW-DF2 made the structures and vibrations, from starts that learned potentials proposed, and r²SCAN+rVV10, optB88-vdW and RPBE are single points on those structures. optB88-vdW is close kin to rev-vdW-DF2, so their agreement shows little. RPBE has no dispersion, so it binds large fragments too weakly, to the slab and to each other. A star marks what is adsorbed. Energies are electronic, with no zero-point energy unless they say so. PET-MAD ran with D3 dispersion. The slab is Mo48Si24, with its lowest 32 atoms held, in a cell of 1.35 nm² by 25 Å, with a dipole correction. Its k-mesh is 2×2 shifted for structures and 3×3 shifted for energies, which are extrapolated from a Gaussian smearing of 0.2 eV. Each energy had a search for lower electronic states. rev-vdW-DF2's also tested for a magnet, and the other methods have spin only where it found one. In a bond or a structure the slab's atoms are marked (s) and the layer's (l), and z is from the slab's highest atom under the layer alone. Atoms count as bonded within 1.22 times the sum of their covalent radii plus 0.1 Å, and hollows of different stacking aren't told apart. Wavenumbers are with the slab held still, so by the reduced mass the stretch of a bond to one of its atoms is too low, by up to about half where that atom is much the lighter. The layer is held still too, so the stretch of a heavy atom's bond to one of its light atoms can be several times too low. The layer's copies are spectators, and whatever the equation names is added to them. Every structure has that same count, which stay whole on the slab but are arranged anew, and its energy is taken against the layer alone, as its own search arranged it, which needn't be the lowest way. What is added can squeeze the spectators into the rest of a small cell, which can cost more than on a wide face at this coverage. Only a metal atom that is added, bare or in a complex, may bond to spectators, and not if one of its ligands is their like. Any other bond to one counts as another species, and so as another step. Whether such a layer would form, or last at a process's temperature, isn't tested here. Each reactant and product is at its lowest found, in a cell of its own with the whole layer. But SiHCl3* was sought by landing the free molecule, so a lower form may lie behind a barrier. A path may pass through such a form, and the values still count from the given one.", "the_layer_alone_in_rev-vdW-DF2": {"copies_by_their_bonds": {"N to 1 Mo and 1 Si": 3, "N to 1 Si": 2}}, "search": "The learned potential PET-MAD began 36 scans and 80 guesses with the bonds half made, tried tops in 96 further arrangements of the spectators, and refined the lowest. DFT tried 1 of its lowest paths, and a lower one may exist. Moves between sites, of the spectators too, are taken to be faster than the step.", "known_errors": ["Against 15 barriers of small molecules on Ru, Rh, Ir and NiAl, derived from measurements (three are those of functionals that match molecular beams, one of them RPBE), the mean absolute error was 0.41 eV (46% of the mean size) in rev-vdW-DF2, 0.50 (55%) in r²SCAN+rVV10, 0.35 (39%) in optB88-vdW and 0.16 (18%) in RPBE. On average rev-vdW-DF2 put the 7 from the gas 0.56 eV (77%) too low, the 5 splittings on the surface 0.29 eV (31%) too low and the 3 recombinations 0.28 eV (22%) too high. In rev-vdW-DF2, 29 differences between them of over 0.2 eV (0.87 on average) were 58% off, and 86% had the right sign. So rev-vdW-DF2 missed our pass mark (0.2 eV and 25%, with differences under 50% off and 85% right in sign). RPBE met it. Trends between faces are barely tested. No measured case had a halogen, a precursor or a large ligand, or was on Mo or a silicide.", "That check is of clean faces. Among spectators only two values were checked, water's binding among O on Ru and CO's barrier to burning among O on Rh (with 0.44 of a layer, against the measured 0.5), and the mean absolute error was 0.18 eV (20% of the mean size) in rev-vdW-DF2, 0.33 (37%) in r²SCAN+rVV10, 0.18 (21%) in optB88-vdW and 0.27 (30%) in RPBE. These are too few for a pass.", "A lower arrangement may exist. A fragment that is no step's reactant has seldom had such a start.", "Of 161 random states and tops on covered faces, a search twice as long from another seed found one lower by over 0.1 eV for 29 (18%), by 1.12 eV at most, and only a higher one for 25. It found one for 1 of the 2 that had none.", "In 14 random cases with no spin in the narrower cells, VASP's r²SCAN+rVV10 gave the saddles' heights over their two ends within 0.008 eV of this program's on average (1.0% of their mean size), and 0.04 eV at worst."], "outcome": "The top is a saddle that was converged on DFT's forces, with a negative curvature along its mode. DFT relaxations from its two sides gave the structures before and after it. Those could stop at 0.05 eV/Å, so either may be a shelf and no true minimum. It's the highest point of a path of several stages, not all of which DFT followed. The reactants are still whole on both sides of this saddle, so it only changes how they're bound. A further search went on from there towards the products, and its top lies 0.55 eV lower in rev-vdW-DF2.", "top_above_the_reactants_eV": {"covered": {"rev-vdW-DF2": 1.19, "r²SCAN+rVV10": 1.1, "optB88-vdW": 1.19, "RPBE": 2.2, "range": "1.10 eV, 77% of their mean size (0.09 eV without RPBE)"}, "clean": {"rev-vdW-DF2": 0.01, "r²SCAN+rVV10": 0.0, "optB88-vdW": 0.02, "RPBE": 0.08}}, "top_above_the_free_molecule_eV": {"covered": {"rev-vdW-DF2": 0.85, "r²SCAN+rVV10": 0.72, "optB88-vdW": 0.71, "RPBE": 2.45, "range": "1.74 eV, 147% of their mean size (0.14 eV without RPBE)", "signs": "agree"}, "clean": {"rev-vdW-DF2": -0.48, "r²SCAN+rVV10": -0.51, "optB88-vdW": -0.54, "RPBE": 0.29}}, "top_above_the_products_eV": {"covered": {"rev-vdW-DF2": 2.1, "r²SCAN+rVV10": 2.03, "optB88-vdW": 2.03, "RPBE": 1.73, "range": "0.37 eV, 19% of their mean size (0.07 eV without RPBE)"}, "clean": {"rev-vdW-DF2": 1.02, "r²SCAN+rVV10": 0.93, "optB88-vdW": 0.92, "RPBE": 0.84}}, "reaction_energy_eV": {"covered": {"rev-vdW-DF2": -0.91, "r²SCAN+rVV10": -0.93, "optB88-vdW": -0.84, "RPBE": 0.47, "range": "1.40 eV, 178% of their mean size (0.09 eV without RPBE)", "signs": "differ, but only by RPBE's"}, "clean": {"rev-vdW-DF2": -1.01, "r²SCAN+rVV10": -0.93, "optB88-vdW": -0.89, "RPBE": -0.76}}, "rates": {"about": "By transition-state theory, at kT/h over the highest in free energy of the top and the two sides, with no tunnelling, diffusion or count of equivalent paths. Where two fragments meet, a constant is per site, and is to be multiplied by both coverages. The adsorbate's atoms vibrate harmonically on a rigid slab, with imaginary modes and those under 50 cm⁻¹ raised to that, which understates the entropy of what is loosely bound. They leave out the layer's own vibrations and the entropy of its arrangements.", "°C": [200, 300, 400], "forward": {"rev-vdW-DF2_zero_point_change_to_the_top_eV": -0.04, "rev-vdW-DF2_prefactor_over_the_top_at_300_°C_per_s": "2.8e+11", "log10_rate_constant_per_s": {"rev-vdW-DF2": [-0.8, 1.3, 2.8], "r²SCAN+rVV10": [0.1, 2.1, 3.5], "optB88-vdW": [-0.8, 1.3, 2.8], "RPBE": [-11.5, -7.5, -4.7], "range": [11.6, 9.6, 8.2], "range_without_RPBE": [0.9, 0.8, 0.7]}}, "backward": {"rev-vdW-DF2_zero_point_change_to_the_top_eV": 0.0, "rev-vdW-DF2_prefactor_over_the_top_at_300_°C_per_s": "5.8e+12", "log10_rate_constant_per_s": {"rev-vdW-DF2": [-9.6, -5.7, -2.9], "r²SCAN+rVV10": [-8.9, -5.1, -2.4], "optB88-vdW": [-8.9, -5.1, -2.4], "RPBE": [-5.6, -2.4, -0.1], "range": [4.0, 3.3, 2.8], "range_without_RPBE": [0.7, 0.6, 0.5]}}, "from_the_gas": {"about": "Of an ideal gas that is trapped at every collision, and then either leaves or takes this step, on 15 sites a nm². It assumes a free way to where the path begins, which may be a ready hole in the layer, so the real chance may be orders of magnitude lower.", "collisions_per_site_and_s_at_10_Pa": [6900.0, 6300.0, 5800.0], "log10_chance_per_collision_if_the_way_in_is_free": {"rev-vdW-DF2": [-13.7, -12.0, -10.8], "r²SCAN+rVV10": [-12.4, -10.9, -9.8], "optB88-vdW": [-12.2, -10.8, -9.7], "RPBE": [-30.8, -26.1, -22.8], "range": [18.6, 15.3, 13.1], "range_without_RPBE": [1.5, 1.2, 1.1]}}}, "in_rev-vdW-DF2": {"apart": {"SiHCl3*": "it lies clear of the slab", "Cl*": "Cl to 1 Mo", "SiHCl2*": "Si to 2 Mo and 2 Si; H to 1 Mo"}, "along_the_path": {"before": {"eV_against_the_top_on_the_structures_mesh": -0.25, "parting_Si2–Cl4_Å": 2.06, "bonded": "it lies clear of the slab"}, "top": {"eV_against_the_top_on_the_structures_mesh": 0.0, "parting_Si2–Cl4_Å": 2.07, "bonded": "H to 1 Mo"}, "after": {"eV_against_the_top_on_the_structures_mesh": -0.66, "parting_Si2–Cl4_Å": 2.14, "bonded": "Si to 1 Mo; H to 1 Mo"}}, "at_the_top": {"bonds_to_the_slab_Å": {"H3–Mo(s)": [1.94]}, "own_bonds_Å": {"Cl1–Si2": 2.05, "Si2–H3": 1.54, "Si2–Cl4": 2.07, "Si2–Cl5": 2.06}, "bader_charge_e": -0.19, "bader_charges_e": {"Cl1": -0.76, "Si2": 2.65, "H3": -0.61, "Cl4": -0.73, "Cl5": -0.74}, "work_function_eV": {"the_layer_alone": 3.42, "with_it": 3.76}, "wavenumbers_cm-1": "71i 23 71 80 93 102 161 183 211 402 479 529 547 957 1699", "to_the_nearest_spectators_Å": ["Cl1–H(l) 2.60", "Cl1–H(l) 2.68", "Cl5–H(l) 2.92"], "structure_Å": "Cl1 0.00 0.00 2.55; Si2 -1.26 -1.61 2.49; H3 -1.82 -2.22 1.19; Cl4 -2.85 -0.97 3.65; Cl5 -0.29 -3.11 3.51; Mo(s) -1.49 -1.92 -0.70; H(l) 1.79 1.78 3.16; H(l) 2.66 -0.26 2.69; H(l) 0.40 -5.95 3.44"}}, "notes": ["SiHCl3* is bound differently on the clean face (H to 1 Mo), so the two faces' values are of unlike states.", "On the clean face, the reactants are still whole on both sides of the saddle, so it only changes how they're bound.", "In RPBE the reactant lies above the free molecule at this structure, so barriers and rates from that state mean little there."], "run_times": ["a search for a fragment's layers with the learned potential PET-MAD (162 atoms): 3,865 s on 16 vCPUs (AMD EPYC).", "anneals by molecular dynamics, and relaxations with a learned potential, and not DFT (117 atoms): 123 s on one shared H100.", "relaxations with a learned potential, and not DFT (117 atoms): 2 s on one shared H100.", "rev-vdW-DF2 relaxation of a slab in our DFT code, 5 runs (117 atoms): 153 to 552 s each on 16 vCPUs (AMD EPYC, Intel Xeon).", "rev-vdW-DF2 single point on a slab in our DFT code, with a search for lower electronic states, 3 runs (117 to 122 atoms): 30 to 382 s each on 16 vCPUs (AMD EPYC).", "a search for a fragment's poses with the learned potential PET-MAD (77 atoms): 608 s on 16 vCPUs (AMD EPYC).", "a search for a step's saddles with the learned potential PET-MAD, 3 runs (77 to 122 atoms): 1,051 to 4,638 s each on 16 vCPUs (AMD EPYC, Intel Xeon).", "a search for a fragment's poses among spectators with the learned potential PET-MAD (122 atoms): 1,048 s on 16 vCPUs (Intel Xeon).", "rev-vdW-DF2 search for a saddle and its ends in our DFT code, with the learned potential PET-MAD choosing the steps, 2 runs (122 atoms): 1,141 to 1,143 s each on 16 vCPUs (AMD EPYC, Intel Xeon).", "r²SCAN+rVV10 single point on a slab in our DFT code, with a search for lower electronic states, 2 runs (117 to 122 atoms): 160 to 190 s each on 16 vCPUs (AMD EPYC).", "optB88-vdW single point on a slab in our DFT code, with a search for lower electronic states, 2 runs (117 to 122 atoms): 75 to 146 s each on 16 vCPUs (AMD EPYC, Intel Xeon).", "RPBE single point on a slab in our DFT code, with a search for lower electronic states, 2 runs (117 to 122 atoms): 46 to 63 s each on 16 vCPUs (AMD EPYC).", "rev-vdW-DF2 force constants of an adsorbate by finite differences in our DFT code (122 atoms): 465 s on 16 vCPUs (AMD EPYC)."]}